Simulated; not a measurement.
{"series": "CH3CHC* → CH2CHC* + H*, on the clean faces of conductors", "what_changes": "the face", "about": "These values are gathered from the members' own records, and the series may have further members that aren't given here. A pair of members is compared in the methods that have both. The methods disagree on it if two put it in opposite orders, each by more than any stated margin, and it's otherwise too close to tell if one is within that margin. Signs are counted likewise. A percentage is null where the mean size is within the margin. Agreement between methods doesn't show that they're right.", "quantities": [{"quantity": "the reaction's energy, in eV", "methods_and_checks": ["Plane-wave PAW DFT. rev-vdW-DF2 made the structures and vibrations, from starts that learned potentials proposed, and r²SCAN+rVV10, optB88-vdW and RPBE are single points on those structures. optB88-vdW is close kin to rev-vdW-DF2, so their agreement shows little, and RPBE has no dispersion, so it binds large fragments too weakly. A star marks what is adsorbed. Each fragment is alone in its cell on a clean face, where a film that grows is crowded and rough. Energies are electronic, with no zero-point energy unless they say so. Against 9 binding energies of H, O and small molecules on Ru, Rh and Ir, derived from measurements, the mean absolute error was 0.33 eV (29% of the mean size) in rev-vdW-DF2, 0.49 (43%) in r²SCAN+rVV10, 0.33 (29%) in optB88-vdW and 0.29 (25%) in RPBE. In rev-vdW-DF2, all of them were too strong. RPBE's error is mostly that of NH₃ and two alkanes, which it binds too weakly or not at all. In rev-vdW-DF2, 7 differences between them of over 0.2 eV (0.61 on average) were 25% off, and 100% had the right sign. So rev-vdW-DF2 missed our pass mark (0.2 eV and 25%, with differences under 50% off and 85% right in sign). Trends between faces are barely tested. No measured case had a halogen, a precursor or a large ligand, or was on Mo or a compound."], "members": [{"member": "Al₃Sc(111)", "rev-vdW-DF2": 0.24, "r²SCAN+rVV10": 0.24, "optB88-vdW": 0.25, "RPBE": 0.52}, {"member": "Al₃Ta(110)", "rev-vdW-DF2": 0.62, "r²SCAN+rVV10": 0.7, "optB88-vdW": 0.6, "RPBE": 0.81}, {"member": "Al₃Ti(110)", "rev-vdW-DF2": 0.28, "r²SCAN+rVV10": 0.31, "optB88-vdW": 0.3, "RPBE": 0.47}, {"member": "C49-TiSi₂(021)", "rev-vdW-DF2": -0.18, "r²SCAN+rVV10": -0.2, "optB88-vdW": -0.15, "RPBE": 0.11}, {"member": "C54-TiSi₂(111)", "rev-vdW-DF2": 0.29, "r²SCAN+rVV10": 0.29, "optB88-vdW": 0.33, "RPBE": 0.49}, {"member": "C54-TiSi₂(131)", "rev-vdW-DF2": 0.11, "r²SCAN+rVV10": 0.14, "optB88-vdW": 0.11, "RPBE": 0.28}, {"member": "Co(0001)", "rev-vdW-DF2": -0.06, "r²SCAN+rVV10": -0.16, "optB88-vdW": 0.1, "RPBE": 0.33}, {"member": "CoSi(100)", "rev-vdW-DF2": 0.16, "r²SCAN+rVV10": 0.13, "optB88-vdW": 0.2, "RPBE": 0.38}, {"member": "CsCl-type RuSi(110)", "rev-vdW-DF2": 0.39, "r²SCAN+rVV10": 0.36, "optB88-vdW": 0.46, "RPBE": 0.6}, {"member": "D0₂₃-ZrAl₃(110)", "rev-vdW-DF2": 0.11, "r²SCAN+rVV10": 0.14, "optB88-vdW": 0.11, "RPBE": 0.21}, {"member": "HfSi(210)", "rev-vdW-DF2": 0.1, "r²SCAN+rVV10": 0.11, "optB88-vdW": 0.13, "RPBE": 0.31}, {"member": "Ir(100)", "rev-vdW-DF2": -0.24, "r²SCAN+rVV10": -0.38, "optB88-vdW": -0.2, "RPBE": -0.02}, {"member": "Ir(111)", "rev-vdW-DF2": 0.05, "r²SCAN+rVV10": -0.01, "optB88-vdW": 0.11, "RPBE": 0.27}, {"member": "Ir(211)", "rev-vdW-DF2": -0.57, "r²SCAN+rVV10": -0.7, "optB88-vdW": -0.43, "RPBE": -0.21}, {"member": "IrSi(011)", "rev-vdW-DF2": -0.01, "r²SCAN+rVV10": -0.14, "optB88-vdW": 0.02, "RPBE": 0.13}, {"member": "Mo(110)", "rev-vdW-DF2": -0.57, "r²SCAN+rVV10": -0.63, "optB88-vdW": -0.5, "RPBE": -0.35}, {"member": "Mo(321)", "rev-vdW-DF2": -0.84, "r²SCAN+rVV10": -0.92, "optB88-vdW": -0.84, "RPBE": -0.91}, {"member": "Mo₃Si(110)", "rev-vdW-DF2": 0.28, "r²SCAN+rVV10": 0.23, "optB88-vdW": 0.38, "RPBE": 0.47}, {"member": "Mo₅Si₃(110)", "rev-vdW-DF2": -0.04, "r²SCAN+rVV10": -0.06, "optB88-vdW": 0.01, "RPBE": 0.11}, {"member": "Ni(111)", "rev-vdW-DF2": 0.15, "r²SCAN+rVV10": 0.22, "optB88-vdW": 0.22, "RPBE": 0.43}, {"member": "NiSi(010)", "rev-vdW-DF2": -0.23, "r²SCAN+rVV10": -0.41, "optB88-vdW": -0.21, "RPBE": -0.02}, {"member": "NiSi(111)", "rev-vdW-DF2": -0.06, "r²SCAN+rVV10": -0.16, "optB88-vdW": -0.06, "RPBE": 0.08}, {"member": "NiSi₂(111)", "rev-vdW-DF2": 0.08, "r²SCAN+rVV10": -0.14, "optB88-vdW": 0.07, "RPBE": 0.13}, {"member": "Ni₂Al₃(10-11)", "rev-vdW-DF2": 0.05, "r²SCAN+rVV10": 0.03, "optB88-vdW": 0.0, "RPBE": 0.11}, {"member": "Pt(111)", "rev-vdW-DF2": 0.14, "r²SCAN+rVV10": 0.02, "optB88-vdW": 0.25, "RPBE": 0.39}, {"member": "PtSi(011)", "note": "CH3CHC* moves an atom of the slab by 1.05 Å, so it doesn't simply lie on the face as that was cut.", "rev-vdW-DF2": -0.37, "r²SCAN+rVV10": -0.59, "optB88-vdW": -0.26, "RPBE": -0.11}, {"member": "Rh(100)", "rev-vdW-DF2": -0.05, "r²SCAN+rVV10": -0.16, "optB88-vdW": 0.0, "RPBE": 0.14}, {"member": "Rh(111)", "rev-vdW-DF2": 0.07, "r²SCAN+rVV10": 0.0, "optB88-vdW": 0.15, "RPBE": 0.3}, {"member": "Rh(211)", "rev-vdW-DF2": -0.37, "r²SCAN+rVV10": -0.45, "optB88-vdW": -0.3, "RPBE": -0.21}, {"member": "Ru(0001)", "rev-vdW-DF2": -0.19, "r²SCAN+rVV10": -0.31, "optB88-vdW": -0.03, "RPBE": 0.11}, {"member": "Ru(10-11)", "rev-vdW-DF2": -0.44, "r²SCAN+rVV10": -0.6, "optB88-vdW": -0.29, "RPBE": -0.16}, {"member": "Ru(10-15)", "rev-vdW-DF2": -0.57, "r²SCAN+rVV10": -0.66, "optB88-vdW": -0.55, "RPBE": -0.48}, {"member": "RuAl(100)", "rev-vdW-DF2": -0.05, "r²SCAN+rVV10": 0.15, "optB88-vdW": -0.15, "RPBE": 0.0}, {"member": "ScSi(010)", "rev-vdW-DF2": 0.0, "r²SCAN+rVV10": 0.01, "optB88-vdW": -0.05, "RPBE": 0.02}, {"member": "TaSi₂(10-12)", "note": "CH2CHC* moves an atom of the slab by 0.87 Å, so it doesn't simply lie on the face as that was cut.", "rev-vdW-DF2": -0.03, "r²SCAN+rVV10": -0.14, "optB88-vdW": 0.01, "RPBE": 0.2}, {"member": "TiN(100)", "rev-vdW-DF2": 0.94, "r²SCAN+rVV10": 0.71, "optB88-vdW": 0.84, "RPBE": 1.09}, {"member": "TiSi(210)", "rev-vdW-DF2": 0.07, "r²SCAN+rVV10": 0.07, "optB88-vdW": 0.1, "RPBE": 0.29}, {"member": "Ti₅Si₃(0001)", "note": "CH3CHC* has no spin in r²SCAN+rVV10, which would make the slab a stronger magnet. Its energy includes rev-vdW-DF2's change with spin less the clean slab's, of -0.01 eV. CH3CHC* had the program's warning on its electronic state: unconfirmed state. CH2CHC* has no spin in r²SCAN+rVV10, which would make the slab a stronger magnet. Its energy includes rev-vdW-DF2's change with spin less the clean slab's, of -0.01 eV. CH2CHC* had the program's warning on its electronic state: unconfirmed state. H* has no spin in r²SCAN+rVV10, which would make the slab a stronger magnet. Its energy includes rev-vdW-DF2's change with spin less the clean slab's, of -0.03 eV. H* had the program's warning on its electronic state: changed order, unconfirmed state.", "rev-vdW-DF2": -0.97, "r²SCAN+rVV10": -1.05, "optB88-vdW": -0.97, "RPBE": -0.87}, {"member": "ZrSi₂(021)", "rev-vdW-DF2": -0.34, "r²SCAN+rVV10": -0.44, "optB88-vdW": -0.29, "RPBE": -0.13}, {"member": "hexagonal MoSi₂(10-11)", "rev-vdW-DF2": 0.12, "r²SCAN+rVV10": 0.01, "optB88-vdW": 0.14, "RPBE": 0.34}, {"member": "tetragonal MoSi₂(110)", "rev-vdW-DF2": 0.14, "r²SCAN+rVV10": 0.18, "optB88-vdW": 0.18, "RPBE": 0.37}, {"member": "tetragonal MoSi₂(112)", "note": "CH3CHC* moves distant atoms of the slab by up to 0.44 Å, so its energy may include a change of the face itself.", "rev-vdW-DF2": -0.5, "r²SCAN+rVV10": -0.64, "optB88-vdW": -0.5, "RPBE": -0.5}, {"member": "β-Mo₂N(001)", "note": "CH2CHC* had the program's warning on its electronic state: density in vacuum.", "rev-vdW-DF2": -0.08, "r²SCAN+rVV10": -0.08, "optB88-vdW": -0.01, "RPBE": 0.21}, {"member": "γ-TiAl(110)", "rev-vdW-DF2": -0.02, "r²SCAN+rVV10": -0.06, "optB88-vdW": -0.01, "RPBE": 0.09}, {"member": "δ-Ni₂Si(100)", "rev-vdW-DF2": 0.27, "r²SCAN+rVV10": 0.2, "optB88-vdW": 0.34, "RPBE": 0.41}, {"member": "ε-TaN(10-11)", "rev-vdW-DF2": -0.76, "r²SCAN+rVV10": -0.97, "optB88-vdW": -0.7, "RPBE": -0.36}, {"member": "η₂-CuAl(001)", "rev-vdW-DF2": 0.24, "r²SCAN+rVV10": 0.22, "optB88-vdW": 0.25, "RPBE": 0.62}, {"member": "θ-CuAl₂(001)", "rev-vdW-DF2": 0.19, "r²SCAN+rVV10": 0.33, "optB88-vdW": 0.11, "RPBE": 0.27}, {"member": "θ-CuAl₂(101)", "rev-vdW-DF2": 0.27, "r²SCAN+rVV10": 0.06, "optB88-vdW": 0.31, "RPBE": 0.45}], "agreement": {"margin": 0.05, "all methods but RPBE": {"on_each_member's_sign": {"agree": 33, "disagree": 3, "too_close_to_tell": 13}, "on_each_pair's_order": {"agree": 917, "disagree": 56, "too_close_to_tell": 203}}, "all methods": {"on_each_member's_sign": {"agree": 29, "disagree": 12, "too_close_to_tell": 8}, "on_each_pair's_order": {"agree": 892, "disagree": 88, "too_close_to_tell": 196}}, "r²SCAN+rVV10 against rev-vdW-DF2": {"on_each_member's_sign": {"agree": 36, "disagree": 1, "too_close_to_tell": 12}, "on_each_pair's_order": {"agree": 969, "disagree": 21, "too_close_to_tell": 186}, "mean_difference": -0.0616, "mean_absolute_difference_as_percent_of_the_mean_size": 33.3, "mean_absolute_difference_in_changes_between_members_as_percent_of_their_mean_size": 26.3}, "optB88-vdW against rev-vdW-DF2": {"on_each_member's_sign": {"agree": 37, "disagree": 1, "too_close_to_tell": 11}, "on_each_pair's_order": {"agree": 983, "disagree": 4, "too_close_to_tell": 189}, "mean_difference": 0.0359, "mean_absolute_difference_as_percent_of_the_mean_size": 20.0, "mean_absolute_difference_in_changes_between_members_as_percent_of_their_mean_size": 16.2}, "RPBE against rev-vdW-DF2": {"on_each_member's_sign": {"agree": 33, "disagree": 5, "too_close_to_tell": 11}, "on_each_pair's_order": {"agree": 962, "disagree": 24, "too_close_to_tell": 190}, "mean_difference": 0.192, "mean_absolute_difference_as_percent_of_the_mean_size": 73.9, "mean_absolute_difference_in_changes_between_members_as_percent_of_their_mean_size": 28.1}}}, {"quantity": "the barrier, as the rise from the reactants to the highest of them, the top and the products, in eV", "methods_and_checks": ["Plane-wave PAW DFT. rev-vdW-DF2 made the structures and vibrations, from starts that learned potentials proposed, and r²SCAN+rVV10, optB88-vdW and RPBE are single points on those structures. optB88-vdW is close kin to rev-vdW-DF2, so their agreement shows little, and RPBE has no dispersion, so it binds large fragments too weakly. A star marks what is adsorbed. Each fragment is alone in its cell on a clean face, where a film that grows is crowded and rough. Energies are electronic, with no zero-point energy unless they say so. Against 15 barriers of small molecules on Ru, Rh, Ir and NiAl, derived from measurements (three are those of functionals that match molecular beams, one of them RPBE), the mean absolute error was 0.41 eV (46% of the mean size) in rev-vdW-DF2, 0.50 (55%) in r²SCAN+rVV10, 0.35 (39%) in optB88-vdW and 0.16 (18%) in RPBE. On average rev-vdW-DF2 put the 7 from the gas 0.56 eV (77%) too low, the 5 splittings on the surface 0.29 eV (31%) too low and the 3 recombinations 0.28 eV (22%) too high. In rev-vdW-DF2, 29 differences between them of over 0.2 eV (0.87 on average) were 58% off, and 86% had the right sign. So rev-vdW-DF2 missed our pass mark (0.2 eV and 25%, with differences under 50% off and 85% right in sign). RPBE met it. Trends between faces are barely tested. No measured case had a halogen, a precursor or a large ligand, or was on Mo or a silicide."], "members": [{"member": "Al₃Sc(111)", "rev-vdW-DF2": 0.71, "r²SCAN+rVV10": 0.78, "optB88-vdW": 0.74, "RPBE": 0.94}, {"member": "Al₃Ta(110)", "rev-vdW-DF2": 1.36, "r²SCAN+rVV10": 1.55, "optB88-vdW": 1.3, "RPBE": 1.47}, {"member": "Al₃Ti(110)", "rev-vdW-DF2": 1.33, "r²SCAN+rVV10": 1.45, "optB88-vdW": 1.31, "RPBE": 1.35}, {"member": "C49-TiSi₂(021)", "rev-vdW-DF2": 0.93, "r²SCAN+rVV10": 0.93, "optB88-vdW": 0.94, "RPBE": 1.03}, {"member": "C54-TiSi₂(111)", "rev-vdW-DF2": 1.26, "r²SCAN+rVV10": 1.34, "optB88-vdW": 1.34, "RPBE": 1.39}, {"member": "C54-TiSi₂(131)", "rev-vdW-DF2": 0.35, "r²SCAN+rVV10": 0.36, "optB88-vdW": 0.39, "RPBE": 0.52}, {"member": "Co(0001)", "rev-vdW-DF2": 0.84, "r²SCAN+rVV10": 0.99, "optB88-vdW": 0.95, "RPBE": 1.13}, {"member": "CoSi(100)", "rev-vdW-DF2": 0.57, "r²SCAN+rVV10": 0.52, "optB88-vdW": 0.65, "RPBE": 0.8}, {"member": "CsCl-type RuSi(110)", "rev-vdW-DF2": 1.42, "r²SCAN+rVV10": 1.52, "optB88-vdW": 1.46, "RPBE": 1.53}, {"member": "D0₂₃-ZrAl₃(110)", "rev-vdW-DF2": 1.18, "r²SCAN+rVV10": 1.24, "optB88-vdW": 1.24, "RPBE": 1.26}, {"member": "HfSi(210)", "rev-vdW-DF2": 0.57, "r²SCAN+rVV10": 0.59, "optB88-vdW": 0.64, "RPBE": 0.76}, {"member": "Ir(100)", "rev-vdW-DF2": 0.64, "r²SCAN+rVV10": 0.61, "optB88-vdW": 0.71, "RPBE": 0.83}, {"member": "Ir(111)", "rev-vdW-DF2": 0.78, "r²SCAN+rVV10": 0.74, "optB88-vdW": 0.88, "RPBE": 0.97}, {"member": "Ir(211)", "rev-vdW-DF2": 0.45, "r²SCAN+rVV10": 0.39, "optB88-vdW": 0.59, "RPBE": 0.78}, {"member": "IrSi(011)", "rev-vdW-DF2": 1.0, "r²SCAN+rVV10": 1.03, "optB88-vdW": 0.97, "RPBE": 1.04}, {"member": "Mo(110)", "rev-vdW-DF2": 0.34, "r²SCAN+rVV10": 0.32, "optB88-vdW": 0.42, "RPBE": 0.49}, {"member": "Mo(321)", "rev-vdW-DF2": 0.18, "r²SCAN+rVV10": 0.18, "optB88-vdW": 0.21, "RPBE": 0.19}, {"member": "Mo₃Si(110)", "rev-vdW-DF2": 1.09, "r²SCAN+rVV10": 1.14, "optB88-vdW": 1.09, "RPBE": 1.07}, {"member": "Mo₅Si₃(110)", "rev-vdW-DF2": 1.15, "r²SCAN+rVV10": 1.22, "optB88-vdW": 1.14, "RPBE": 1.16}, {"member": "Ni(111)", "rev-vdW-DF2": 0.8, "r²SCAN+rVV10": 0.84, "optB88-vdW": 0.9, "RPBE": 1.07}, {"member": "NiSi(010)", "rev-vdW-DF2": 0.89, "r²SCAN+rVV10": 0.9, "optB88-vdW": 0.96, "RPBE": 1.05}, {"member": "NiSi(111)", "rev-vdW-DF2": 1.23, "r²SCAN+rVV10": 1.32, "optB88-vdW": 1.23, "RPBE": 1.28}, {"member": "NiSi₂(111)", "rev-vdW-DF2": 1.08, "r²SCAN+rVV10": 1.13, "optB88-vdW": 1.06, "RPBE": 1.06}, {"member": "Ni₂Al₃(10-11)", "rev-vdW-DF2": 1.08, "r²SCAN+rVV10": 1.12, "optB88-vdW": 1.1, "RPBE": 1.18}, {"member": "Pt(111)", "rev-vdW-DF2": 0.94, "r²SCAN+rVV10": 1.03, "optB88-vdW": 0.95, "RPBE": 1.02}, {"member": "PtSi(011)", "note": "CH3CHC* moves an atom of the slab by 1.05 Å, so it doesn't simply lie on the face as that was cut.", "rev-vdW-DF2": 0.88, "r²SCAN+rVV10": 1.0, "optB88-vdW": 0.97, "RPBE": 1.29}, {"member": "Rh(100)", "rev-vdW-DF2": 0.53, "r²SCAN+rVV10": 0.47, "optB88-vdW": 0.61, "RPBE": 0.71}, {"member": "Rh(111)", "rev-vdW-DF2": 0.71, "r²SCAN+rVV10": 0.68, "optB88-vdW": 0.8, "RPBE": 0.91}, {"member": "Rh(211)", "rev-vdW-DF2": 0.21, "r²SCAN+rVV10": 0.18, "optB88-vdW": 0.3, "RPBE": 0.35}, {"member": "Ru(0001)", "rev-vdW-DF2": 0.68, "r²SCAN+rVV10": 0.69, "optB88-vdW": 0.78, "RPBE": 0.88}, {"member": "Ru(10-11)", "rev-vdW-DF2": 0.26, "r²SCAN+rVV10": 0.22, "optB88-vdW": 0.36, "RPBE": 0.4}, {"member": "Ru(10-15)", "rev-vdW-DF2": 0.08, "r²SCAN+rVV10": 0.08, "optB88-vdW": 0.11, "RPBE": 0.12}, {"member": "RuAl(100)", "rev-vdW-DF2": 1.19, "r²SCAN+rVV10": 1.21, "optB88-vdW": 1.26, "RPBE": 1.38}, {"member": "ScSi(010)", "rev-vdW-DF2": 0.87, "r²SCAN+rVV10": 0.94, "optB88-vdW": 0.86, "RPBE": 0.91}, {"member": "TaSi₂(10-12)", "note": "CH2CHC* moves an atom of the slab by 0.87 Å, so it doesn't simply lie on the face as that was cut.", "rev-vdW-DF2": 1.0, "r²SCAN+rVV10": 0.99, "optB88-vdW": 0.96, "RPBE": 0.99}, {"member": "TiN(100)", "rev-vdW-DF2": 1.2, "r²SCAN+rVV10": 1.18, "optB88-vdW": 1.27, "RPBE": 1.49}, {"member": "TiSi(210)", "rev-vdW-DF2": 0.47, "r²SCAN+rVV10": 0.48, "optB88-vdW": 0.53, "RPBE": 0.65}, {"member": "Ti₅Si₃(0001)", "note": "CH3CHC* has no spin in r²SCAN+rVV10, which would make the slab a stronger magnet. Its energy includes rev-vdW-DF2's change with spin less the clean slab's, of -0.01 eV. CH3CHC* had the program's warning on its electronic state: unconfirmed state. CH2CHC* has no spin in r²SCAN+rVV10, which would make the slab a stronger magnet. Its energy includes rev-vdW-DF2's change with spin less the clean slab's, of -0.01 eV. CH2CHC* had the program's warning on its electronic state: unconfirmed state. H* has no spin in r²SCAN+rVV10, which would make the slab a stronger magnet. Its energy includes rev-vdW-DF2's change with spin less the clean slab's, of -0.03 eV. H* had the program's warning on its electronic state: changed order, unconfirmed state. The top has no spin in r²SCAN+rVV10, which would make the slab a stronger magnet. Its energy includes rev-vdW-DF2's change with spin less the clean slab's, of -0.02 eV. The top had the program's warning on its electronic state: unconfirmed state. ", "rev-vdW-DF2": 0.66, "r²SCAN+rVV10": 0.69, "optB88-vdW": 0.67, "RPBE": 0.69}, {"member": "ZrSi₂(021)", "rev-vdW-DF2": 1.03, "r²SCAN+rVV10": 1.11, "optB88-vdW": 1.1, "RPBE": 1.25}, {"member": "hexagonal MoSi₂(10-11)", "note": "The top moves an atom of the slab by 1.0 Å, so it doesn't simply lie on the face as that was cut.", "rev-vdW-DF2": 1.49, "r²SCAN+rVV10": 1.47, "optB88-vdW": 1.45, "RPBE": 1.57}, {"member": "tetragonal MoSi₂(110)", "rev-vdW-DF2": 0.71, "r²SCAN+rVV10": 0.67, "optB88-vdW": 0.82, "RPBE": 1.0}, {"member": "tetragonal MoSi₂(112)", "note": "CH3CHC* moves distant atoms of the slab by up to 0.44 Å, so its energy may include a change of the face itself.", "rev-vdW-DF2": 0.64, "r²SCAN+rVV10": 0.67, "optB88-vdW": 0.62, "RPBE": 0.6}, {"member": "β-Mo₂N(001)", "note": "CH2CHC* had the program's warning on its electronic state: density in vacuum.", "rev-vdW-DF2": 0.74, "r²SCAN+rVV10": 0.81, "optB88-vdW": 0.81, "RPBE": 0.98}, {"member": "γ-TiAl(110)", "rev-vdW-DF2": 1.16, "r²SCAN+rVV10": 1.25, "optB88-vdW": 1.15, "RPBE": 1.24}, {"member": "δ-Ni₂Si(100)", "rev-vdW-DF2": 0.94, "r²SCAN+rVV10": 0.9, "optB88-vdW": 1.03, "RPBE": 1.14}, {"member": "ε-TaN(10-11)", "rev-vdW-DF2": 0.69, "r²SCAN+rVV10": 0.65, "optB88-vdW": 0.73, "RPBE": 0.9}, {"member": "η₂-CuAl(001)", "rev-vdW-DF2": 1.15, "r²SCAN+rVV10": 1.24, "optB88-vdW": 1.12, "RPBE": 1.38}, {"member": "θ-CuAl₂(001)", "rev-vdW-DF2": 1.01, "r²SCAN+rVV10": 1.2, "optB88-vdW": 0.97, "RPBE": 1.04}, {"member": "θ-CuAl₂(101)", "rev-vdW-DF2": 1.38, "r²SCAN+rVV10": 1.44, "optB88-vdW": 1.38, "RPBE": 1.47}], "agreement": {"margin": 0.05, "all methods but RPBE": {"on_each_member's_sign": {"agree": 49, "disagree": 0}, "on_each_pair's_order": {"agree": 1006, "disagree": 20, "too_close_to_tell": 150}}, "all methods": {"on_each_member's_sign": {"agree": 49, "disagree": 0}, "on_each_pair's_order": {"agree": 943, "disagree": 60, "too_close_to_tell": 173}}, "r²SCAN+rVV10 against rev-vdW-DF2": {"on_each_member's_sign": {"agree": 49, "disagree": 0}, "on_each_pair's_order": {"agree": 1051, "disagree": 7, "too_close_to_tell": 118}, "mean_difference": 0.0329, "mean_absolute_difference_as_percent_of_the_mean_size": 6.4, "mean_absolute_difference_in_changes_between_members_as_percent_of_their_mean_size": 17.6}, "optB88-vdW against rev-vdW-DF2": {"on_each_member's_sign": {"agree": 49, "disagree": 0}, "on_each_pair's_order": {"agree": 1037, "disagree": 3, "too_close_to_tell": 136}, "mean_difference": 0.0404, "mean_absolute_difference_as_percent_of_the_mean_size": 6.3, "mean_absolute_difference_in_changes_between_members_as_percent_of_their_mean_size": 14.5}, "RPBE against rev-vdW-DF2": {"on_each_member's_sign": {"agree": 49, "disagree": 0}, "on_each_pair's_order": {"agree": 980, "disagree": 40, "too_close_to_tell": 156}, "mean_difference": 0.14, "mean_absolute_difference_as_percent_of_the_mean_size": 16.8, "mean_absolute_difference_in_changes_between_members_as_percent_of_their_mean_size": 29.2}}}]}